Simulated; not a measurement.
{"formula": "Fe9Co7", "space_group": "Pm-3m", "property": "magnetic ground state among collinear orders", "method": {"name": "r²SCAN", "program": "dft", "known_error": "On metals of V to Ni other than oxides and halides in our tests, it told rightly whether a magnet has a net moment or is an antiferromagnet in 82 of 96, made strong magnets' net moments 14% too large on average, and gave moments to 13 of 22 that have no magnetic order. Its competing phases and elements may have used one too. Put on one zero, their energies agreed within 0.13 meV per atom in nine of ten, but about one magnetic run in fifty ended in another state."}, "notes": ["The moments are spins alone, and a site's is that within a sphere whose radius is about 0.4 of its atom's shortest bond.", "A label such as Fe1 counts that element's sites, in the structure's order.", "The polarisation is averaged over about 0.1 eV.", "Moments that are too large can reverse the polarisation's sign, as they do in iron.", "In our tests r²SCAN made most magnetic metals' net moments too large, a few by over half. A weak moment can be several times too large, and even a large one may not be real."], "caution": "Some of these results are doubtful; see the notes after them.", "values": {"magnetic_order": "ferromagnetic", "kind_of_order_is_decided_in_this_method": true, "net_moment_μB_per_formula_unit": 38.55, "magnetisation_T": 2.45, "site_moments_μB": {"Fe1": 2.66, "Fe2": 3.04, "Co1": 1.95, "Co2": 1.93, "Co3": 1.94}, "spin_polarisation_at_fermi_level_percent": 27, "list_of_orders": [{"order": "parallel spins", "energy_meV_per_magnetic_atom": 0}, {"order": "spins opposed in none of the Co1–Fe2 pairs at 2.45 Å, none of the Co2–Fe2 pairs at 2.46 Å, all of the Fe1–Fe2 pairs at 2.46 Å and none of the Fe2–Fe2 pairs at 2.84 Å", "energy_meV_per_magnetic_atom": 115}, {"order": "parallel spins on Fe1, Fe2, Co2 and Co3 with Co1 opposed", "energy_meV_per_magnetic_atom": 116}, {"order": "spins opposed in all of the Co1–Fe2 pairs at 2.45 Å, none of the Co2–Fe2 pairs at 2.46 Å, all of the Fe1–Fe2 pairs at 2.46 Å and none of the Fe2–Fe2 pairs at 2.84 Å", "energy_meV_per_magnetic_atom": 218}]}, "structure": {"cell": {"a": 5.677}, "sites": [["Fe", "1a", 0, 0, 0], ["Fe", "8g", 0.2504, 0.2504, 0.2504], ["Co", "1b", 0.5, 0.5, 0.5], ["Co", "3c", 0, 0.5, 0.5], ["Co", "3d", 0.5, 0, 0]], "relaxed_in": "r²SCAN", "starting_structure": "a calculated one from the Materials Project"}, "ground_state": {"method": "r²SCAN", "program": "dft", "energy_above_hull_meV_per_atom": 0}, "notes_on_the_results": {"notes": ["By their coarse meshes of k-points, the list's energies can be several meV off.", "This is the lowest state found from 20 collinear starts. The list's distances and energies, per Fe or Co atom, are from rougher runs with fewer k-points, on the structure relaxed from parallel spins. The list leaves out further states, from +133 up."]}}